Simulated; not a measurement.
{"series": "The Ca adatom on Al4Ca (space group I4/mmm)", "what_changes": "the face", "about": "These values are gathered from the members' own records, and the series may have further members that aren't given here. A pair of members is compared in the methods that have both. The methods disagree on it if two put it in opposite orders, each by more than any stated margin, and it's otherwise too close to tell if one is within that margin. Signs are counted likewise. A percentage is null where the mean size is within the margin. Agreement between methods doesn't show that they're right.", "quantities": [{"quantity": "its migration barrier in the easiest direction, in eV", "methods_and_checks": ["Plane-wave DFT, on the structures of each member's meta-GGA, which began from a learned potential's search. PBEsol and RPBE are single points. A migration barrier is the highest saddle of the lowest route found on which the defect advances without end, over the lowest form that has the same atoms, which needn't lie on that route. The faces are bare and relaxed, and are ideal cuts unless a note says otherwise. A plane's energy here is the mean of an ideal cut's two sides, so a single face of another plane can be lower. This method missed its lab check. The main method differed from 11 measured barriers of a metal's own adatom, on faces of Al, Cu, Ir, Rh and W, by 22% on average (9 too high), and gave no value for 1 more. Our limit for passing is 20%. Vacancies, formation energies and compounds' faces are unchecked."], "members": [{"member": "(001)"}, {"member": "(101)", "note": "Its cell has 112 sites. In r²SCAN the Al adatom on (101) forms for under 0.15 eV, so in equilibrium this face wouldn't stay as it was cut. In r²SCAN the Ca adatom on (101) forms for under 0.15 eV, so in equilibrium this face wouldn't stay as it was cut.", "r²SCAN": 1.43, "PBEsol": 1.16, "RPBE": 1.26}, {"member": "(112)", "note": "Its cell has 80 sites.", "r²SCAN": 0.7, "PBEsol": 0.66, "RPBE": 0.61}]}, {"quantity": "its activation energy in the easiest direction, with its effective formation from the bulk at the exact composition, in eV", "methods_and_checks": ["Plane-wave DFT, on the structures of each member's meta-GGA, which began from a learned potential's search. PBEsol and RPBE are single points. A migration barrier is the highest saddle of the lowest route found on which the defect advances without end, over the lowest form that has the same atoms, which needn't lie on that route. The faces are bare and relaxed, and are ideal cuts unless a note says otherwise. A plane's energy here is the mean of an ideal cut's two sides, so a single face of another plane can be lower. This method missed its lab check. The main method differed from 11 measured barriers of a metal's own adatom, on faces of Al, Cu, Ir, Rh and W, by 22% on average (9 too high), and gave no value for 1 more. Our limit for passing is 20%. Vacancies, formation energies and compounds' faces are unchecked."], "members": [{"member": "(001)"}, {"member": "(112)", "note": "Its cell has 80 sites.", "r²SCAN": 1.67, "PBEsol": 1.81, "RPBE": 1.67}]}]}